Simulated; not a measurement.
{"title": "C₂H₄(g) → C₂H₄*, at an atom of a step's edge and a top atom bonded to it (bare C and bare Si) on otherwise H-covered 4H-SiC(0001) with bilayer steps", "sort": "addition to dangling bonds", "process": "epitaxy on 4H-SiC from the vapour, or its doping, pretreatment or contamination", "equation": "C₂H₄(g) → C₂H₄*", "surface": "H-covered 4H-SiC(0001) with bilayer steps: the face that ends in Si, with a strip of the top bilayer, four zigzag chains wide, that runs along ⟨11-20⟩ and repeats every eight. The slab is two atomic layers thinner between the strips. The site is at the edge that ends in atoms with one dangling bond each. At the other edge, a top atom of Si is bonded to the lower terrace, and one of C bears two H. The terraces are far narrower than an off-axis wafer's, and only one of the polytype's two sorts of bilayer is on top. Each dangling bond bears H, except at the reacting site. The site is an atom of a step's edge and a top atom bonded to it (C and Si), which are bare. What it costs to uncover a site isn't counted. In the equation, * marks a group on the surface.", "molecules": ["ethylene"], "series": [{"series": "addition to dangling bonds, as the site changes (reaction: C₂H₄(g) → C₂H₄*; crystal: 4H-SiC; face: (0001) with bilayer steps; cover of the other sites: H)", "what_changes": "the site", "here": "at an atom of a step's edge and a top atom bonded to it (bare C and bare Si)"}, {"series": "addition to dangling bonds, as the reaction changes (crystal: 4H-SiC; face: (0001) with bilayer steps; cover of the other sites: H; at an atom of a step's edge and a top atom bonded to it (bare C and bare Si))", "what_changes": "the reaction", "here": "C₂H₄(g) → C₂H₄*"}, {"series": "addition to dangling bonds, as the face changes (reaction: C₂H₄(g) → C₂H₄*; crystal: 4H-SiC; cover of the other sites: H; site: an atom of a step's edge and a top atom bonded to it)", "what_changes": "the face", "here": "(0001) with bilayer steps, at an atom of a step's edge and a top atom bonded to it (bare C and bare Si)"}], "method": {"slab": "The slab has 6 atomic layers, and was built at the bulk's r²SCAN+rVV10 lattice constants. Its lowest two layers are held, as is the underside's ending of H. The top's reconstruction and cover were chosen, and weren't tested against others. For this record DFT relaxed all but the 96 held atoms of the slab's 222 (Si₈₀C₈₀H₆₂), in a periodic cell of 12.30 by 21.30 Å at 90° (2.62 nm²) that is 22.5 Å high.", "dft": "Plane-wave PAW DFT in our DFT code, with a cutoff of 510 eV (around which the plane waves fade out), the single k-point (0.25, 0.25), Gaussian smearing of 0.02 eV and a dipole correction. Each gas is one molecule in a box, at the same cutoff. Structures were converged on r²SCAN+rVV10's own forces, to 0.03 eV/Å unless a doubt says otherwise, by our optimiser, in which a learned potential only chooses the next point. Each energy is then a single point with a search for lower electronic states, magnetic ones included. The values in HSE06-D3(BJ), rev-vdW-DF2, RPBE and ωB97M-V are such single points on r²SCAN+rVV10's structures, and not those methods' own minima or saddles. RPBE has no dispersion term, so can put a state that dispersion binds, as it does a large adsorbed molecule, far too high.", "search": "Paths were searched with the potential PET-MAD (PET-MAD-S 1.6, learned from r²SCAN without spin), with D3(BJ) added. From 1 choice of reacting atoms it relaxed 80 poses with the bonds half made, tried to climb from 1 of them to saddles, and drove the bonds from 10 other starts, and found 10 paths, repeats included. One of the lowest paths was then tried in DFT. A lower path, or another reaction altogether, may exist. Any barrier between the gas and the path's start wasn't searched for in DFT.", "zero_point_terms": "They are harmonic, from the vibrations of 16 atoms at and around the reacting bonds, with all the others held. Each is for r²SCAN+rVV10's own states, and needn't suit a method whose value is between others."}, "known_errors": ["This sort of step missed our check against measurements. Against the measured activation energy of acetylene's sticking on Si(001), with zero-point terms added and the lowest of our mechanisms, r²SCAN+rVV10 was 0.50 eV too low (311% of its size). On the same structures the error was 0.48 eV (302%) in HSE06-D3(BJ), 0.41 eV (255%) in rev-vdW-DF2, 0.01 eV (6%) in RPBE. An apparent activation energy of sticking is only a rough measure of the saddle's energy from the gas.", "In 94 random steps of this kind, a second search with two to four times the tries found a path more than 0.1 eV lower, or one with no barrier, in 6, where barriers averaged 1.0 eV. Six slower ones hadn't ended, and neither search can find a mechanism that wasn't among its routes.", "On our structures, mostly of non-metals, VASP's single points repeated 133 of r²SCAN+rVV10's barriers to 0.008 eV on average (1% of their mean size), and 159 reaction energies to 0.012 eV (1%). A finer k-mesh moved such values by under 0.01 eV on average (under 1%), and by 0.17 eV at most.", "Energies are electronic ones, extrapolated to no smearing, with no zero-point, thermal or entropy terms and no spin–orbit coupling. They hold for this slab and coverage, and the slab's size wasn't varied for this case."], "reacting_bonds": {"site_and_mechanism": "one C atom bonds to each site", "bonds_to_form": ["C223–C30", "C224–Si15"]}, "outcome": "No barrier was found along this path. DFT followed it downhill to the reacted state. It starts 0.67 eV below the reactants apart, with the gas's nearest atom 2.2 Å from one of the surface's. That took a rough scan of the bonds' lengths out of a shallow minimum, which rose by no more than 0.02 eV.", "values": [{"quantity": "barrier from the path's start to its end", "definition": "No saddle was found, in r²SCAN+rVV10. The other methods didn't test that.", "eV": {"r²SCAN+rVV10": 0.0}}, {"quantity": "adsorption energy", "definition": "The energy of the path's start less that of the reactants apart. It's negative where the gas binds, before it reacts. Only places near the reacting sites were searched.", "eV": {"r²SCAN+rVV10": -0.67, "HSE06-D3(BJ)": -0.74, "rev-vdW-DF2": -0.57, "RPBE": 0.01, "ωB97M-V": -0.7}, "agreement": "The slab's 4 methods with dispersion agree on the sign, and span 0.17 eV, or 25% of r²SCAN+rVV10's value.", "zero_point_term_to_add_eV": {"r²SCAN+rVV10": 0.08}}, {"quantity": "reaction energy", "definition": "The energy of the path's end less that of the reactants apart. It's negative where the step releases energy. The product is the minimum in which this path ends, and may not be the lowest.", "eV": {"r²SCAN+rVV10": -2.53, "HSE06-D3(BJ)": -2.73, "rev-vdW-DF2": -2.38, "RPBE": -1.66, "ωB97M-V": -2.62}, "agreement": "The slab's 4 methods with dispersion agree on the sign, and span 0.35 eV, or 14% of r²SCAN+rVV10's value. RPBE, without dispersion, has the same sign as r²SCAN+rVV10.", "zero_point_term_to_add_eV": {"r²SCAN+rVV10": 0.16}}], "states": {"about": "All of these are r²SCAN+rVV10's, unless a key names another method. An atom's number is its place in the cell, and a bonded neighbour is any atom within about 1.3 times the sum of the covalent radii, which at a saddle can be a mere contact. Energies count from the surface before the step, with any arriving gas far away. Stiff vibrations are the harmonic ones above 1300 cm⁻¹, of the atoms around the reacting bonds alone. Bader's charges are left out where their basins were doubtful, and on a slab with covalent bonds between like atoms, where their signs can mislead. Löwdin's are on another scale, and are too positive by the electrons that their orbitals miss, as their mean shows. A slab's gap and edges are those of the whole thin slab at its k-points, surface states and underside included, so they aren't the material's own. Those points omit Γ, so they can overstate even the slab's gap, and serve only to compare states. Where a molecule has no bound empty level, its LUMO is a state of its box. The dipole is the whole cell's, and is positive where its positive end is on top.", "in_order": [{"state": "the surface before the step", "is": "a minimum", "stiff_vibrations_per_cm": [2165, 3042], "bonded_neighbours_Å": {"Si15": "C30 1.73, C31 1.83, C27 1.84", "C30": "Si15 1.73, Si14 1.83, Si46 1.84"}, "loewdin_charges_e": {"Si15": 1.16, "C30": -1.04, "mean of all atoms": 0.04}, "gap_eV": {"r²SCAN+rVV10": 2.05, "HSE06-D3(BJ)": 2.69}, "band_edges_from_the_vacuum_eV": {"r²SCAN+rVV10": {"highest_filled": -5.47, "lowest_empty": -3.43}, "HSE06-D3(BJ)": {"highest_filled": -5.84, "lowest_empty": -3.14}}, "dipole_e_Å": -2.35}, {"state": "the arriving gas", "is": "a molecule of C₂H₄", "stiff_vibrations_per_cm": [1384, 1472, 1683, 3119, 3139, 3196, 3226], "bonded_neighbours_Å": {"C223": "H225 1.08, H226 1.08, C224 1.32", "C224": "H228 1.08, H227 1.08, C223 1.32"}, "loewdin_charges_e": {"C223": -0.29, "C224": -0.29, "mean of all atoms": 0.04}, "homo_lumo_gap_eV": {"r²SCAN+rVV10": 6.24, "HSE06-D3(BJ)": 7.1}}, {"state": "the path's start", "is": "a minimum", "energy_eV": -0.67, "lengths_Å": {"C223–C30": 3.01, "C224–Si15": 2.45}, "bonded_neighbours_Å": {"Si15": "C30 1.76, C31 1.85, C27 1.88", "C30": "Si15 1.76, Si14 1.82, Si46 1.82", "C223": "H225 1.08, H226 1.08, C224 1.35", "C224": "H228 1.08, H227 1.08, C223 1.35"}, "loewdin_charges_e": {"Si15": 1.17, "C30": -1.09, "C223": -0.2, "C224": -0.28, "mean of all atoms": 0.04}, "gap_eV": {"r²SCAN+rVV10": 2.09, "HSE06-D3(BJ)": 2.82}, "dipole_e_Å": -1.92}, {"state": "the path's end", "is": "a minimum", "energy_eV": -2.53, "lengths_Å": {"C223–C30": 1.59, "C224–Si15": 1.88}, "stiff_vibrations_per_cm": [1440, 1489, 2179, 3012, 3021, 3073, 3106, 3132], "bonded_neighbours_Å": {"Si15": "C30 1.87, C27 1.87, C31 1.88, C224 1.88, C223 2.33", "C30": "C223 1.59, Si14 1.87, Si15 1.87, Si46 1.88", "C223": "H226 1.09, H225 1.09, C224 1.57, C30 1.59, Si15 2.33", "C224": "H227 1.09, H228 1.09, C223 1.57, Si15 1.88"}, "loewdin_charges_e": {"Si15": 1.13, "C30": -0.78, "C223": -0.25, "C224": -0.56, "mean of all atoms": 0.04}, "gap_eV": {"r²SCAN+rVV10": 3.36, "HSE06-D3(BJ)": 3.98}, "dipole_e_Å": -2.26, "other_bonds_since_the_reactants": "Si15–C223 formed"}]}, "structures": {"about": "Positions in Å of the reacting groups and the atoms that hold them, with the vacuum along +z. The slab is periodic in its plane, so two bonded atoms may be printed a cell apart. The minima and saddles are r²SCAN+rVV10's.", "the path's start": "Si14 3.12 8.81 12.72; Si15 6.08 8.84 12.56; C27 6.16 7.00 12.17; C30 4.60 9.66 12.11; C31 7.69 9.64 12.12; Si46 4.61 9.76 10.29; C223 5.89 9.84 14.82; C224 6.23 8.55 14.99; H225 4.86 10.16 14.85; H226 6.64 10.61 14.70; H227 5.48 7.79 15.18; H228 7.27 8.24 15.03", "the path's end": "Si14 3.06 8.72 12.72; Si15 6.15 8.75 12.72; C27 6.17 6.96 12.16; C30 4.59 9.63 12.16; C31 7.69 9.62 12.09; Si46 4.60 9.79 10.29; C223 4.91 10.61 13.37; C224 5.71 9.64 14.32; H225 4.01 11.02 13.84; H226 5.52 11.46 13.07; H227 5.04 9.12 15.00; H228 6.51 10.11 14.88"}, "run_times": ["relaxations with the learned potential PET-MAD and D3(BJ) (222 atoms): 56 s on 8 vCPUs (AMD EPYC).", "search for the step's paths with the learned potential PET-MAD and D3(BJ) (228 atoms): 1,082 s on 16 vCPUs (AMD EPYC).", "r²SCAN+rVV10 relaxation in our DFT code, with the learned potential PET-MAD choosing the steps, 4 runs (222 to 228 atoms): 95 to 340 s each on 16 vCPUs (AMD EPYC).", "r²SCAN+rVV10 single point in our DFT code, with a search for lower electronic states, 6 runs (222 to 228 atoms): 175 to 322 s each on 16 vCPUs (AMD EPYC, Intel Xeon).", "r²SCAN+rVV10 relaxation of a molecule in our DFT code, with the learned potential PET-MAD choosing the steps (6 atoms): 15 s on 8 vCPUs (AMD EPYC).", "r²SCAN+rVV10 single point of a molecule in our DFT code, with a search for lower electronic states (6 atoms): 28 s on 8 vCPUs (AMD EPYC).", "r²SCAN+rVV10 search for saddles and their ends in our DFT code, with the learned potential PET-MAD choosing the steps (228 atoms): 468 s on 16 vCPUs (AMD EPYC).", "rev-vdW-DF2 single point of a molecule in our DFT code, with a search for lower electronic states (6 atoms): 9 s on 8 vCPUs (AMD EPYC).", "RPBE single point of a molecule in our DFT code, with a search for lower electronic states (6 atoms): 5 s on 8 vCPUs (AMD EPYC).", "HSE06-D3(BJ) single point of a molecule in our DFT code, with a search for lower electronic states (6 atoms): 13 s on 8 vCPUs (AMD EPYC).", "ωB97M-V single point of a molecule in our DFT code, with a search for lower electronic states (6 atoms): 30 s on 8 vCPUs (AMD EPYC).", "rev-vdW-DF2 single point in our DFT code, with a search for lower electronic states (222 atoms): 130 s on 16 vCPUs (AMD EPYC).", "RPBE single point in our DFT code, with a search for lower electronic states (222 atoms): 99 s on 16 vCPUs (AMD EPYC).", "HSE06-D3(BJ) single point in our DFT code, with a search for lower electronic states (222 atoms): 28 s on one H200.", "ωB97M-V single point in our DFT code, with a search for lower electronic states (222 atoms): 86 s on one H200.", "rev-vdW-DF2 single points on 2 structures in our DFT code, with a search for lower electronic states (228 atoms): 314 s on 16 vCPUs (AMD EPYC).", "RPBE single points on 2 structures in our DFT code, with a search for lower electronic states (228 atoms): 219 s on 16 vCPUs (AMD EPYC).", "HSE06-D3(BJ) single points on 2 structures in our DFT code, with a search for lower electronic states (228 atoms): 52 s on one H200.", "ωB97M-V single points on 2 structures in our DFT code, with a search for lower electronic states (228 atoms): 164 s on one H200.", "r²SCAN+rVV10 force constants by finite differences in our DFT code, 3 runs (222 to 228 atoms): 1,119 to 1,778 s each on 16 vCPUs (AMD EPYC).", "r²SCAN+rVV10 force constants by finite differences in our DFT code (6 atoms): 66 s on 8 vCPUs (AMD EPYC)."]}